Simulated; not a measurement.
{"formula": "Hf2CTe", "space_group": "R3m", "property": "Bader charges", "method": {"name": "r²SCAN, with Bader's analysis of the density", "program": "our DFT code", "known_error": "In our tests on over 100 crystals, our DFT code's and VASP's mean charges of an element differed by 0.01 e in the median, and by about 0.3 e at most, in perchlorates, where our DFT code's match a calculation with all the electrons."}, "notes": ["Sites are numbered by element in the order of the structure's list, and are given only where an element's atoms differ by 0.05 e or more.", "A Bader charge is not an oxidation state: in a salt it's usually smaller, and in an alloy it also counts how the atoms share the space.", "Our own script averages the atoms' charges, and gives any maximum of the density on a bond between two like atoms of a non-metal or metalloid to those atoms.", "Electrons between the atoms, as in an electride, count as an atom's unless the density has a maximum there.", "The values leave out spin–orbit coupling."], "caution": "The crystal's structure or ground state is in some doubt; see the notes after the results.", "values": {"mean_charges_e": {"Hf": 1.7, "C": -2.27, "Te": -1.13}, "charges_of_unlike_sites_e": {"Hf1": 1.63, "Hf2": 1.77}, "mean_basin_volumes_Å3": {"Hf": 13.6, "C": 15.2, "Te": 27.8}}, "structure": {"cell": {"a": 3.504, "c": 19.783}, "sites": [["Hf", "3a", 0, 0, 0], ["Hf", "3a", 0, 0, 0.2157], ["C", "3a", 0, 0, 0.604], ["Te", "3a", 0, 0, 0.7734]], "relaxed_in": "r²SCAN", "starting_structure": "a calculated one from the Alexandria database"}, "ground_state": {"method": "r²SCAN", "program": "our DFT code", "energy_above_hull_meV_per_atom": 40, "magnetic_order": "none"}, "notes_on_the_results": {"notes": ["The remaining notes are on the crystal's structure and ground state.", "Another structure of this formula, one built by analogy with a form of Hf₂CS, in space group P6_3/mmc, lies 17 meV per atom below the crystal."]}, "run_times": {"this_property": ["Our DFT code, r²SCAN single point with Bader charges (4 atoms, 3,200 k-points): 53 s on 4 vCPUs (Intel Xeon)."]}}